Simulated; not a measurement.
{"formula": "He", "space_group": "Fm-3m", "property": "lattice thermal conductivity", "of": {"temperature_K": 600}, "method": {"name": "the phonons' Boltzmann equation with three-phonon, four-phonon and isotope scattering, and wave-like tunnelling between branches, on forces from r²SCAN+rVV10", "program": "Our DFT code, phono3py 4.13 and FourPhonon 1.3, with our own scripts for the force constants", "known_error": "In our tests near 300 K, some in PBEsol, crystals that were too anharmonic for this method or had imaginary modes came out at 0.3 to 4 times the measured value."}, "notes": ["Wavevectors q are in the reciprocal axes of the conventional cell.", "The remaining notes are on the crystal's structure and ground state.", "In a crystal of molecules, the gap in r²SCAN+rVV10 was typically 35 to 45% narrower than by G₀W₀ in our tests."], "caution": "Some of these results are doubtful; see the notes after them.", "structure": {"cell": {"a": 6.428}, "sites": [["He", "4a", 0, 0, 0]], "relaxed_in": "r²SCAN+rVV10", "starting_structure": "a calculated one from the Materials Project"}, "values": {"conductivity_W_per_m_K": null}, "ground_state": {"method": "r²SCAN+rVV10", "program": "our DFT code", "energy_above_hull_meV_per_atom": 0, "magnetic_order": "none"}, "notes_on_the_results": {"notes": ["The conductivity isn't settled, since in displacements as large as thermal motion's at 600 K the cubic forces are 1637.6% of the harmonic ones, and we trust force constants of the lattice at rest only up to 30%. The fitted force constants give no imaginary phonon.", "Its phonons' widths are on average 100.0% of their frequencies, counting none as over 100%, where we trust this perturbation theory only up to 8%. Much of the heat would pass by tunnelling between modes, which this method overestimates in a crystal of weakly bound layers, chains or molecules. The solution itself came to 0.00 W/(m K), as a mean over directions. That and the figures below may be far off, and count as no values. In our tests, crystals that were too anharmonic mostly came out at 0.4 to 0.9 times their measured conductivities, but CuI at 4 times. The force constants were fitted to the forces in 66 randomly displaced supercells.", "The heat capacity is 0.62 MJ/(m³ K). In displacements as large as classical thermal motion's, the cubic forces are 1638% of the harmonic ones. The strongest bonds set that figure, which says little of a loosely held atom. Over all the modes, most of which carry little heat, the phonons' widths are on average 100.0% of their frequencies. Four-phonon collisions make 86% of the scattering of those that carry the heat.", "Half of the heat is carried by phonons below 2 cm⁻¹, and nine tenths below 8, in a spectrum that reaches 15. Half is carried by free paths of over 0.00 nm, in modes that hold 0.40% of the heat capacity. Half is carried by phonons that are faster than 0.31 km/s, and half by those that live longer than 0.00 ps. These medians follow whichever modes still carry the heat, so more scattering can raise them.", "By frequency, in steps of 5 cm⁻¹ from zero, the shares of the heat are 77 and 19%, with 4% above 10. By branch, counted from the lowest at each wavevector, they are 42, 36 and 22%.", "These are the 8 modes with the largest shares of the heat on this mesh of 29,791 wavevectors, each with its number of equivalent wavevectors, its frequency, speed and lifetime, and their joint share: branch 2 at q = (1/31, 1/31, 1/31), ×8, 1 cm⁻¹, 0.24 km/s, 0.04 ps, 5.2%; branch 1 at q = (1/31, 1/31, 1/31), ×8, 1 cm⁻¹, 0.24 km/s, 0.04 ps, 5.2%; branch 3 at q = (1/31, 1/31, 1/31), ×8, 1 cm⁻¹, 0.49 km/s, 0.01 ps, 3.9%; branch 1 at q = (3/31, 1/31, 1/31), ×24, 1 cm⁻¹, 0.31 km/s, 0.01 ps, 3.9%; branch 2 at q = (2/31, 0, 0), ×6, 1 cm⁻¹, 0.33 km/s, 0.02 ps, 3.2%; branch 1 at q = (2/31, 0, 0), ×6, 1 cm⁻¹, 0.33 km/s, 0.02 ps, 3.2%; branch 2 at q = (3/31, 1/31, 1/31), ×24, 2 cm⁻¹, 0.32 km/s, 0.01 ps, 3.0%; branch 2 at q = (2/31, 2/31, 0), ×12, 2 cm⁻¹, 0.33 km/s, 0.01 ps, 2.4%. The modes nearest Γ also stand for the longer waves that the mesh misses, so their shares, and those of the lowest frequencies, depend on the mesh. The four-phonon rates are sampled at random, so the lifetime and share of a mode that is scattered mostly that way can be far off.", "It would be the same with one isotope of each element, and the same by relaxation times. Tunnelling between modes gives 23% of it, or 0.00 W/(m K), which is left out of the shares of the heat above. Our own correction for the longest sound waves, which phono3py's mesh samples poorly, gives 9% of the conductivity. In grains of 100 nm, whose walls scatter every phonon, it is 0.00 W/(m K), or 0% as much. That includes 0.00 W/(m K) of tunnelling, which was calculated again with the walls' scattering added to the modes' widths. Of the heat in those grains, tunnelling aside, half is carried below 2 cm⁻¹ and nine tenths below 8. Tunnelling isn't calculated again for the mean value with one isotope of each element, but is held at 0.00 W/(m K). No value is given without four-phonon scattering, since it came out over three times as high or unphysical, as can happen where a mode has almost no three-phonon decay on the mesh.", "By the fitted force constants, the lowest mode of the waves that double the cell, at L, is 7 cm⁻¹, moving the atoms mostly across the wavevector. Under 40 cm⁻¹ the fit can be off by tens of cm⁻¹, and can hide a weak instability.", "At 600 K its phonons are strongly damped. Heat then also shifts their frequencies, which is left out, and can change the value by a third or more.", "In its harmonic spectrum, by frozen waves, a mode at Γ or on the zone's boundary is too soft, beside the calculation's noise, to be sure of its frequency or that it's real.", "The remaining notes are on the crystal's structure and ground state.", "Solid He's energy hardly depends on its volume, so the relaxed volume and density say little. In our tests in r²SCAN, with and without dispersion, hcp He ended at 50 to 62 Å³ per atom in our DFT code, and at 39 to 42 in VASP."]}, "run_times": {"this_property": ["Drawing of randomly displaced supercells: 1 s on 4 vCPUs (AMD EPYC).", "Our DFT code, r²SCAN+rVV10 single point, 70 runs: from 4 s (16 atoms, 18 k-points) to 26 s (32 atoms, 12 k-points) on 16 vCPUs, summing to 12 min.", "phono3py and FourPhonon, phonon Boltzmann transport with three-phonon scattering and randomly sampled four-phonon processes, after a fit of force constants to given forces (1 atom, 29,791 three-phonon q-points): 4.8 min on 16 vCPUs (AMD EPYC).", "Together these used 4.6 vCPU-hours."]}}